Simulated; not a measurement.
{"formula": "Mn2Fe2Ru", "space_group": "C2/m", "property": "magnetic ground state among collinear orders", "method": {"name": "r²SCAN", "program": "dft", "known_error": "On metals of V to Ni other than oxides and halides in our tests, it told rightly whether a magnet has a net moment or is an antiferromagnet in 82 of 96, made strong magnets' net moments 14% too large on average, and gave moments to 13 of 22 that have no magnetic order. Its competing phases and elements may have used any of our builds. Put on one zero, their energies agreed within 0.13 meV per atom in nine of ten, but about one magnetic run in fifty ended in another state."}, "notes": ["The moments are spins alone, and a site's is that within a sphere whose radius is about 0.4 of its atom's shortest bond.", "A label such as Mn1 counts that element's sites, in the structure's order.", "r²SCAN puts the magnetic metals Cr, Fe and Co too low in energy beside many of their compounds, so one that has been made can seem unstable, most of all where that element is among its competing phases.", "Plain r²SCAN's moments in the antiferromagnetic metals that we tested were about right where the measured ones are large, but 1 to 2 μB too high where those are about 2 μB or less. Plain r²SCAN also gives moments, small or large, to many metals that have no magnetic order.", "r²SCAN's large moments on Mn made several metals' volumes over 5% too large in our tests."], "caution": "Some of these results are doubtful; see the notes after them.", "values": {"magnetic_order": "antiferromagnetic", "kind_of_order_is_decided_in_this_method": true, "net_moment_μB_per_formula_unit": 0.0, "site_moments_μB": {"Mn1": [3.49, -3.49], "Mn2": [3.38, -3.38], "Fe1": [2.79, -2.79], "Fe2": [2.65, -2.65], "Ru": [0.04, -0.04]}, "list_of_orders": [{"order": "the ground state's order (spins opposed in none of the Fe1–Fe2 pairs at 2.41 Å, none of the Fe1–Fe1 pairs at 2.47 Å, all of the Mn2–Mn2 pairs at 2.56 Å, none of the Fe2–Mn2 pairs at 2.57 Å and half of the Fe2–Mn1 pairs at 2.59 Å)", "energy_meV_per_magnetic_atom": -140}, {"order": "spins opposed in none of the Fe1–Fe2 pairs at 2.41 Å, none of the Fe1–Fe1 pairs at 2.47 Å, none of the Mn2–Mn2 pairs at 2.56 Å, all of the Fe2–Mn2 pairs at 2.57 Å and none of the Fe2–Mn1 pairs at 2.59 Å", "energy_meV_per_magnetic_atom": -80}, {"order": "spins opposed in none of the Fe1–Fe2 pairs at 2.41 Å, none of the Fe1–Fe1 pairs at 2.47 Å, none of the Mn2–Mn2 pairs at 2.56 Å, none of the Fe2–Mn2 pairs at 2.57 Å and all of the Fe2–Mn1 pairs at 2.59 Å", "energy_meV_per_magnetic_atom": -35}, {"order": "Fe opposed to Mn (spins opposed in none of the Fe1–Fe2 pairs at 2.41 Å, none of the Fe1–Fe1 pairs at 2.47 Å, none of the Mn2–Mn2 pairs at 2.56 Å, all of the Fe2–Mn2 pairs at 2.57 Å and all of the Fe2–Mn1 pairs at 2.59 Å)", "energy_meV_per_magnetic_atom": -28}, {"order": "parallel spins", "energy_meV_per_magnetic_atom": 0}, {"order": "spins opposed in all of the Fe1–Fe2 pairs at 2.41 Å, none of the Fe1–Fe1 pairs at 2.47 Å, none of the Mn2–Mn2 pairs at 2.56 Å, all of the Fe2–Mn2 pairs at 2.57 Å and none of the Fe2–Mn1 pairs at 2.59 Å", "energy_meV_per_magnetic_atom": 25}]}, "structure": {"cell": {"a": 14.704, "b": 3.061, "c": 5.826, "beta": 101.09}, "sites": [["Mn", "4i", -0.0045, 0, 0.2527], ["Mn", "4i", 0.2006, 0, 0.8498], ["Fe", "4i", 0.1998, 0, 0.3648], ["Fe", "4i", 0.3945, 0, 0.4622], ["Ru", "4i", 0.397, 0, 0.9393]], "relaxed_in": "r²SCAN", "starting_structure": "a calculated one from the Alexandria database"}, "ground_state": {"method": "r²SCAN", "program": "dft", "energy_above_hull_meV_per_atom": 89}, "notes_on_the_results": {"notes": ["By their coarse meshes of k-points, the list's energies can be several meV off.", "The crystal's relaxation moved far from the starting structure.", "Spins are parallel out to 2.47 Å, and opposed in all of the Mn2–Mn2 pairs at 2.56 Å and in none of the Fe2–Mn2 pairs at 2.57 Å.", "This is the lowest state found from 64 collinear starts. The list's distances and energies, per Mn or Fe atom, are from rougher runs with fewer k-points, on one structure close to the final one. With the two compared states relaxed and with the full k-points, this state lies 109 meV per Mn or Fe atom below parallel spins. The list leaves out further states, from −2.9 up."]}}